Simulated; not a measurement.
{"formula": "Mo(PO4)F", "space_group": "C2/m", "property": "electric field gradients and quadrupole couplings", "method": {"name": "r²SCAN+U (U = 2.7 eV on Mo)", "program": "dft", "known_error": "In our tests on 74 crystals, none a known magnet or with a U, 83 quadrupole couplings lay typically 10% from the measured ones, but small ones can be far off, and in four salts with nearly degenerate d orbitals Fe's Mössbauer splittings were mostly 1.6 to 3 times too large."}, "notes": ["The gradients are for atoms at rest. Vzz is the tensor's principal value of largest size. A coupling is the size of eQVzz/h, for the isotope's tabulated quadrupole moment Q (Stone, IAEA, INDC(NDS)-0833, 2021). A site's number counts its element's sites in the structure's order.", "The gradients are those of the magnetic state, whose order, uneven filling of the orbitals or slight distortion can give a site a gradient or an asymmetry that the structure's symmetry forbids. Where it makes a site's atoms differ, the largest is given. An NQR line leaves out the hyperfine field of that order, which would split it.", "The remaining notes are on the crystal's structure and ground state.", "The gap in r²SCAN+U may be too narrow, but a U on Mo or W can also open a gap in a crystal that is really a metal.", "r²SCAN+U can choose the wrong magnetic order, or give one to a crystal that really has none."], "caution": "The crystal's structure or ground state is in some doubt; see the notes after the results.", "values": {"sites": {"Mo": {"Vzz_1e21_V_per_m2": 10.7, "asymmetry": 0.69, "isotope": "95Mo", "quadrupole_coupling_size_MHz": 5.67, "highest_NQR_line_MHz": 1.58}, "P": {"Vzz_1e21_V_per_m2": 1.84, "asymmetry": 0.32}, "O1": {"Vzz_1e21_V_per_m2": 10.7, "asymmetry": 0.27, "Vzz_axis": "at 12° to its shortest bond (to P)", "isotope": "17O", "quadrupole_coupling_size_MHz": 6.61, "highest_NQR_line_MHz": 1.96}, "O2": {"Vzz_1e21_V_per_m2": 10.9, "asymmetry": 0.4, "Vzz_axis": "towards a neighbouring P", "isotope": "17O", "quadrupole_coupling_size_MHz": 6.72, "highest_NQR_line_MHz": 1.96}, "O3": {"Vzz_1e21_V_per_m2": 10.1, "asymmetry": 0.32, "Vzz_axis": "towards a neighbouring P", "isotope": "17O", "quadrupole_coupling_size_MHz": 6.23, "highest_NQR_line_MHz": 1.83}, "F": {"Vzz_1e21_V_per_m2": 8.64, "asymmetry": 0.79}}}, "structure": {"cell": {"a": 8.286, "b": 6.354, "c": 7.863, "beta": 117.68}, "sites": [["Mo", "4i", 0.1833, 0, 0.2117], ["P", "4i", 0.3654, 0, 0.6941], ["O", "4i", 0.2188, 0, 0.4859], ["O", "4i", 0.444, 0, 0.2939], ["O", "8j", 0.1537, 0.3075, 0.1986], ["F", "4i", 0.0956, 0, 0.9131]], "relaxed_in": "r²SCAN+U (U = 2.7 eV on Mo)", "starting_structure": "a calculated one from the Alexandria database"}, "ground_state": {"method": "r²SCAN+U", "program": "dft", "energy_above_hull_meV_per_atom": 26, "magnetic_order": "antiferromagnetic"}, "notes_on_the_results": {"notes": ["By Löwdin's projections, O1's p orbital along the axis of Vzz holds 1.53 electrons, and the two across it 1.78 each on average; O2's p orbital along the axis of Vzz holds 1.53 electrons, and the two across it 1.77 each on average; O3's p orbital along the axis of Vzz holds 1.53 electrons, and the two across it 1.76 each on average. These counts move charge from anions to cations, so they compare only between sites with like neighbours, and to about 0.03 electron. In our tests such counts followed large changes of a gradient, but not always those of about 10%.", "The remaining notes are on the crystal's structure and ground state.", "The electrons with a U may settle in several states, and this is the lowest that a search found in this cell.", "A U works against bonds between atoms of Mo or W, and favours moments in their place: in our tests with r²SCAN, it removed the pairs of MoO₂'s measured structure, and took the real La₂Mo₂O₇ from 9 to 67 meV per atom above the hull. Here such atoms have moments and lie near enough to bond, so those moments, the structure and any gap may be false, and the crystal may seem more stable than it is."]}, "run_times": {"this_property": ["r²SCAN+U single point with electric field gradients (14 atoms, 245 k-points, spin-polarised): 29 s on 16 vCPUs (AMD EPYC).", "r²SCAN+U single point (14 atoms, 245 k-points, spin-polarised): 43 s on 16 vCPUs (AMD EPYC).", "Together these used 19 vCPU-minutes."]}}